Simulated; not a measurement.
{"material": "amorphous Nd₁O₀.₉₁N₀.₃₉ on 4H-SiC", "family": "amorphous insulators on GaN and silicon carbide", "design": {"channel": "4H-SiC", "host": "Nd", "guest": null, "share": 0.4, "nitrogen": 0.3}, "what": "one cell of amorphous Nd₁O₀.₉₁N₀.₃₉", "formula": "Nd40N16O36", "method": "Quenched from the melt with the learned potential PET-MAD, which also gave the vibrations, and relaxed with its cell in r²SCAN (our DFT code). The gap with vibrations is from one snapshot, so its difference from the gap at rest is noisy. A gap is at Γ. It passes over one filled level for every 20 anions, and up to as many empty ones that are spread over fewer than ten atoms. The optical permittivity is from r²SCAN in VASP.", "check_against_measurements": {"summary": "Barriers for holes were compared with 18 photoemission values from three groups, mostly of simple oxides on GaN. A change of insulator within one group's values was 0.63 eV off, against 1.03 eV for predicting no change, but among the metal oxides alone it was hardly better than predicting no change. Barriers for electrons failed the same check (1.6 eV off, no better than no change), and oxynitrides, the interface's own dipole and the other properties are unchecked.", "properties": {"barrier for holes": {"bar": "missed, with an error in a change of 0.63 eV, where 0.5 was allowed and predicting no change gives 1.03", "least_change_taken_as_resolved": "0.65 eV"}}, "failed": {"barrier for electrons": "an error in a change of 1.63 eV, against a bar of 0.50 and 1.60 for predicting no change"}}, "known_limit": "Against 12 measured cases on GaN and SiC, ten of this method's conduction edges were within about 0.8 eV, as often high as low. MgO's was about 3 eV too low, and that of an oxide of Al and Ti 1.5 eV too high. So a change in the barrier for electrons between insulators was no better than predicting none. Where our DFT code holds a lanthanide's 4f shell in the core, it uses pslibrary's PAW files with an added f projector. That projector was set by agreement with VASP, so a repeat in VASP isn't wholly independent.", "caveats": ["The learned potential treated Nd as La. DFT has Nd with its 4f shell in the core, so the edges leave out any 4f levels.", "By our own rule, a cell is partly crystallised if its cations' strongest Bragg peak is over half a perfect crystal's. Glassy ones have 0.15 to 0.4 of it, and some lie between.", "The hybrid's gaps of these glasses can miss those of real films by about 2 eV either way. Silica's is 9.9 eV against a measured 8.9 (Afanas'ev and Stesmans, 2000), and MgO's barriers on GaN are 2.3 eV for holes and 0.1 for electrons, against a measured 1.2 and 2.8 (Supardan and colleagues, 2019)."], "quench_ps": 13.8, "partly_crystallised": false, "density_g_cm3": 6.582, "optical_permittivity_zz": 5.263, "gap_ev": {"r2scan": 2.267, "hse06": 2.906, "dielectric_dependent_pbe0": 3.201, "dielectric_dependent_pbe0_with_vibrations": 3.04}, "cations": {"Nd": {"anions_around": 5.575, "median_bond_angstrom": 2.407}}, "largest_force_left_ev_angstrom": 0.05, "structure_from_learned_potential": {"lattice_angstrom": [[12.149, 0.0, 0.0], [0.0, 12.149, 0.0], [0.0, 0.0, 12.149]], "sites_fractional": [["Nd", 0.7315, 0.4114, 0.1139], ["Nd", 0.9216, 0.8668, 0.4219], ["Nd", 0.215, 0.991, 0.7936], ["N", 0.5495, 0.1097, 0.9699], ["Nd", 0.5818, 0.5317, 0.7218], ["Nd", 0.1802, 0.7124, 0.0555], ["N", 0.9363, 0.367, 0.1538], ["O", 0.5584, 0.3244, 0.0894], ["Nd", 0.2745, 0.8788, 0.5285], ["Nd", 0.0745, 0.7221, 0.7007], ["Nd", 0.7243, 0.0428, 0.9252], ["Nd", 0.0156, 0.4805, 0.0137], ["N", 0.8378, 0.5189, 0.9641], ["N", 0.4099, 0.7699, 0.4553], ["Nd", 0.8203, 0.3374, 0.3905], ["Nd", 0.5019, 0.0205, 0.7396], ["O", 0.658, 0.3706, 0.8081], ["Nd", 0.5539, 0.4201, 0.4018], ["N", 0.2441, 0.314, 0.1646], ["O", 0.3473, 0.6466, 0.0288], ["O", 0.3924, 0.4961, 0.3353], ["O", 0.9866, 0.5486, 0.6725], ["Nd", 0.3926, 0.9973, 0.0261], ["Nd", 0.3877, 0.7197, 0.8519], ["N", 0.6352, 0.9612, 0.617], ["Nd", 0.0737, 0.4211, 0.5575], ["Nd", 0.4947, 0.2814, 0.9056], ["O", 0.505, 0.2138, 0.7015], ["N", 0.7747, 0.7374, 0.3944], ["Nd", 0.1875, 0.2431, 0.9925], ["O", 0.1185, 0.9343, 0.4251], ["Nd", 0.3573, 0.5897, 0.5217], ["Nd", 0.2301, 0.4739, 0.8062], ["O", 0.2596, 0.4125, 0.6246], ["Nd", 0.127, 0.6618, 0.3386], ["O", 0.013, 0.1264, 0.9829], ["N", 0.587, 0.9328, 0.3515], ["Nd", 0.8331, 0.9379, 0.6868], ["O", 0.5334, 0.8947, 0.114], ["O", 0.3278, 0.3858, 0.9407], ["O", 0.1747, 0.2722, 0.4434], ["N", 0.0723, 0.3561, 0.8636], ["Nd", 0.7026, 0.2514, 0.6578], ["Nd", 0.604, 0.1434, 0.163], ["O", 0.0569, 0.1283, 0.2824], ["O", 0.8925, 0.0267, 0.5159], ["N", 0.0224, 0.9656, 0.7836], ["O", 0.3846, 0.0334, 0.5869], ["O", 0.7586, 0.6088, 0.7334], ["Nd", 0.2939, 0.1961, 0.3031], ["O", 0.8137, 0.138, 0.7719], ["Nd", 0.0541, 0.1209, 0.4903], ["Nd", 0.0871, 0.3833, 0.2712], ["O", 0.2371, 0.7837, 0.2354], ["O", 0.1681, 0.1313, 0.6595], ["O", 0.1772, 0.672, 0.5321], ["O", 0.6687, 0.2447, 0.466], ["O", 0.1408, 0.635, 0.8755], ["O", 0.3876, 0.5818, 0.7205], ["Nd", 0.9784, 0.9345, 0.9594], ["Nd", 0.1413, 0.9522, 0.2255], ["O", 0.3116, 0.1339, 0.9009], ["O", 0.4001, 0.908, 0.8558], ["Nd", 0.9158, 0.1681, 0.1515], ["Nd", 0.6035, 0.7946, 0.4939], ["Nd", 0.8443, 0.6224, 0.257], ["Nd", 0.8305, 0.6019, 0.546], ["N", 0.7701, 0.0401, 0.1077], ["Nd", 0.8569, 0.451, 0.7864], ["O", 0.7477, 0.2446, 0.2225], ["O", 0.4342, 0.2382, 0.4282], ["O", 0.1713, 0.9083, 0.0135], ["Nd", 0.702, 0.8733, 0.1983], ["O", 0.2409, 0.8226, 0.7082], ["O", 0.964, 0.2691, 0.5976], ["Nd", 0.3452, 0.4767, 0.1404], ["N", 0.7166, 0.4686, 0.304], ["O", 0.9957, 0.7787, 0.2602], ["N", 0.8056, 0.8737, 0.8774], ["Nd", 0.7389, 0.6963, 0.9242], ["N", 0.1471, 0.5507, 0.1732], ["Nd", 0.4211, 0.8452, 0.2661], ["N", 0.3236, 0.0186, 0.2223], ["N", 0.9775, 0.5073, 0.4037], ["Nd", 0.326, 0.2331, 0.5958], ["O", 0.7659, 0.4201, 0.5867], ["O", 0.744, 0.7075, 0.1201], ["Nd", 0.0024, 0.1826, 0.7747], ["O", 0.5625, 0.6632, 0.8578], ["O", 0.9222, 0.78, 0.5938], ["Nd", 0.5606, 0.08, 0.469], ["O", 0.5558, 0.5665, 0.5326]]}, "structure_after_r2scan": {"lattice_angstrom": [[12.368, -0.196, -0.071], [-0.196, 12.262, 0.357], [-0.071, 0.357, 10.942]], "sites_fractional": [["Nd", 0.7535, 0.3808, 0.1073], ["Nd", 0.9124, 0.8675, 0.3853], ["Nd", 0.1733, 0.9957, 0.8378], ["N", 0.5642, 0.1013, 0.9982], ["Nd", 0.5605, 0.5169, 0.7527], ["Nd", 0.1749, 0.7212, 0.0428], ["N", 0.9639, 0.3474, 0.141], ["O", 0.568, 0.3046, 0.1524], ["Nd", 0.2808, 0.86, 0.5477], ["Nd", 0.0517, 0.728, 0.6816], ["Nd", 0.7136, 0.0586, 0.891], ["Nd", 0.0217, 0.4826, 0.9849], ["N", 0.8424, 0.5193, 0.977], ["N", 0.4521, 0.7656, 0.4757], ["Nd", 0.8294, 0.315, 0.4108], ["Nd", 0.4481, 0.0559, 0.7594], ["O", 0.6402, 0.3688, 0.8546], ["Nd", 0.5546, 0.3906, 0.3565], ["N", 0.2437, 0.3197, 0.1519], ["O", 0.3255, 0.6419, 0.9813], ["O", 0.4102, 0.5133, 0.3149], ["O", 0.9522, 0.5538, 0.6725], ["Nd", 0.4094, 0.0036, 0.0516], ["Nd", 0.4577, 0.7481, 0.9008], ["N", 0.6186, 0.0558, 0.6668], ["Nd", 0.0672, 0.4266, 0.5953], ["Nd", 0.4918, 0.2803, 0.9552], ["O", 0.4694, 0.2426, 0.7319], ["N", 0.7581, 0.737, 0.3475], ["Nd", 0.2, 0.2672, 0.9574], ["O", 0.1163, 0.9015, 0.4468], ["Nd", 0.384, 0.5797, 0.508], ["Nd", 0.26, 0.5429, 0.802], ["O", 0.2603, 0.4451, 0.6204], ["Nd", 0.1222, 0.6559, 0.3506], ["O", 0.0584, 0.1335, 0.9722], ["N", 0.6067, 0.9476, 0.3294], ["Nd", 0.8335, 0.9472, 0.6649], ["O", 0.5126, 0.8285, 0.0872], ["O", 0.348, 0.4102, 0.9189], ["O", 0.1831, 0.2655, 0.4415], ["N", 0.0633, 0.3696, 0.8213], ["Nd", 0.6485, 0.256, 0.6606], ["Nd", 0.6546, 0.1157, 0.1981], ["O", 0.0909, 0.1075, 0.2852], ["O", 0.9, 0.0298, 0.4723], ["N", 0.9812, 0.9891, 0.7744], ["O", 0.3688, 0.0304, 0.5773], ["O", 0.7252, 0.5907, 0.7063], ["Nd", 0.2872, 0.1879, 0.2962], ["O", 0.8021, 0.2183, 0.7974], ["Nd", 0.0699, 0.1049, 0.5036], ["Nd", 0.0939, 0.3862, 0.276], ["O", 0.2516, 0.7694, 0.2389], ["O", 0.1745, 0.1527, 0.6943], ["O", 0.1892, 0.6681, 0.5567], ["O", 0.6522, 0.233, 0.4462], ["O", 0.1056, 0.6421, 0.8693], ["O", 0.4111, 0.6297, 0.7288], ["Nd", 0.9236, 0.9082, 0.9833], ["Nd", 0.1567, 0.9365, 0.2356], ["O", 0.3282, 0.1385, 0.9307], ["O", 0.3664, 0.9125, 0.8793], ["Nd", 0.954, 0.1572, 0.1461], ["Nd", 0.6341, 0.8145, 0.4826], ["Nd", 0.864, 0.6112, 0.2211], ["Nd", 0.8188, 0.5837, 0.5202], ["N", 0.8029, 0.0132, 0.0973], ["Nd", 0.8295, 0.4269, 0.7859], ["O", 0.7955, 0.2213, 0.2318], ["O", 0.4249, 0.2409, 0.4265], ["O", 0.1194, 0.9017, 0.0257], ["Nd", 0.6926, 0.8443, 0.1583], ["O", 0.1902, 0.8515, 0.7203], ["O", 0.9746, 0.2614, 0.5618], ["Nd", 0.3286, 0.4902, 0.1295], ["N", 0.7419, 0.4609, 0.2912], ["O", 0.0123, 0.7735, 0.2508], ["N", 0.7636, 0.8779, 0.8549], ["Nd", 0.7618, 0.6832, 0.8882], ["N", 0.1454, 0.5529, 0.1625], ["Nd", 0.4245, 0.8287, 0.276], ["N", 0.3367, 0.002, 0.2544], ["N", 0.9842, 0.5182, 0.4028], ["Nd", 0.3145, 0.2701, 0.5991], ["O", 0.7717, 0.399, 0.5849], ["O", 0.8328, 0.7513, 0.0741], ["Nd", 0.9862, 0.192, 0.7775], ["O", 0.5923, 0.6307, 0.9175], ["O", 0.8876, 0.785, 0.5782], ["Nd", 0.5284, 0.0799, 0.4667], ["O", 0.5217, 0.4629, 0.554]]}, "run_times": ["r²SCAN and HSE06 on the channel's crystal in our DFT code (8 atoms): 8 s on 16 vCPUs (Intel Xeon).", "melt, quench and vibrations of the glass with PET-MAD, 6 runs (92 atoms): 1,351 to 1,465 s each on 4 vCPUs (AMD EPYC).", "r²SCAN relaxation of the glass in our DFT code, 6 runs (92 atoms): 174 to 1,582 s each on 16 vCPUs (AMD EPYC, Intel Xeon).", "levels of the glass in our DFT code, once with HSE06 and twice with dielectric-dependent PBE0, 6 runs (92 atoms): 245 to 805 s each on 16 vCPUs (AMD EPYC, Intel Xeon).", "melt and quench of the insulator on the channel with PET-MAD, 10 runs (266 atoms): 757 to 1,638 s each on 16 vCPUs (AMD EPYC, Intel Xeon).", "r²SCAN relaxation of the stack in our DFT code, 10 runs (362 atoms): 244 to 1,199 s each on 16 vCPUs (AMD EPYC, Intel Xeon)."]}